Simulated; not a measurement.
{"formula": "MgZn7O8", "space_group": "Cm", "property": "Seebeck coefficient against doping and temperature", "of": {"carriers": "electrons"}, "method": {"name": "Boltzmann equation at a constant relaxation time, on r²SCAN's bands with spin–orbit coupling", "program": "The DFT code and BoltzTraP2 26.3.1"}, "notes": ["BoltzTraP2 interpolated the bands from 156 k-points that symmetry leaves distinct, and misses further points near the edges by about 1 meV.", "Each mass is that of one parabolic band with as many electrons and the same conductivity or Seebeck coefficient.", "The values without an axis are for grains of all orientations side by side. In so low a symmetry the axes are the conductivity's principal ones, which are found anew at each doping and temperature.", "While one sign of carrier conducts, the coefficient depends on how the relaxation time changes with energy, and not on its length. The second set of values has scattering in proportion to the density of states, which in doped crystals missed measurements by more, nearly always falling short, and sometimes had the wrong sign.", "The highest power factor is sought among the dopings of 10¹⁷ to 10²¹ per cm³ that give the coefficient the carriers' own sign, and leave the Fermi level within 0.5 eV of the gap.", "Doping only moves the Fermi level in the static crystal's bands, which is crude at 10²¹ per cm³. Phonon drag and polarons are left out, and whether the crystal can be so doped or so heated isn't calculated.", "The remaining notes are on the crystal's structure and ground state.", "The gap of an oxide of Zn, Cd, In or tetravalent Sn in r²SCAN is often half the real one."], "caution": "Some of these results are doubtful; see the notes after them.", "values": {"net_doping_per_cm3": [1e+18, 1e+19, 1e+20, 1e+21], "seebeck_coefficient_microvolt_per_K": {"300 K": [-304, -129, -35, null], "600 K": [-395, -206, -69, null], "900 K": [-451, -258, -100, null]}, "seebeck_coefficient_with_scattering_by_density_of_states_microvolt_per_K": {"300 K": [-254, -90, -16, null], "600 K": [-342, -157, -35, null], "900 K": [-394, -203, -56, null]}, "seebeck_coefficient_by_axis_microvolt_per_K": {"best conducting": {"300 K": [-304, -129, -35, null], "600 K": [-396, -207, -69, null], "900 K": [-451, -258, -100, null]}, "second": {"300 K": [-304, -129, -35, null], "600 K": [-395, -206, -69, null], "900 K": [-451, -258, -100, null]}, "third": {"300 K": [-304, -129, -35, null], "600 K": [-395, -206, -69, null], "900 K": [-451, -258, -100, null]}}, "conductivity_over_relaxation_time_1e18_per_ohm_m_s": {"300 K": [0.12, 1.2, 9.6, null], "600 K": [0.11, 1.1, 9.4, null], "900 K": [0.11, 1.0, 9.2, null]}, "conductivity_over_relaxation_time_by_axis_1e18_per_ohm_m_s": {"best conducting": {"300 K": [0.12, 1.2, 9.8, null], "600 K": [0.11, 1.1, 9.6, null], "900 K": [0.11, 1.1, 9.4, null]}, "second": {"300 K": [0.12, 1.1, 9.5, null], "600 K": [0.11, 1.1, 9.4, null], "900 K": [0.11, 1.0, 9.2, null]}, "third": {"300 K": [0.12, 1.1, 9.5, null], "600 K": [0.11, 1.1, 9.4, null], "900 K": [0.11, 1.0, 9.1, null]}}, "undoped_seebeck_coefficient_microvolt_per_K": {"900 K": -688}, "undoped_seebeck_coefficient_with_scattering_by_density_of_states_microvolt_per_K": {"900 K": -832}, "undoped_seebeck_coefficient_by_axis_microvolt_per_K": {"best conducting": {"900 K": -666}, "second": {"900 K": -675}, "third": {"900 K": -724}}, "undoped_conductivity_over_relaxation_time_1e18_per_ohm_m_s": {"900 K": 0.00069}, "undoped_conductivity_over_relaxation_time_by_axis_1e18_per_ohm_m_s": {"best conducting": {"900 K": 0.0007}, "second": {"900 K": 0.00069}, "third": {"900 K": 0.00069}}, "undoped_carriers_of_each_sign_per_cm3": {"900 K": 5900000000000000.0}, "fermi_level_above_the_conduction_band_bottom_eV": {"300 K": [-0.02, 0.06, 0.3, null], "600 K": [-0.11, 0.03, 0.29, null], "900 K": [-0.21, -0.02, 0.28, null]}, "conductivity_mass_in_electron_masses": {"300 K": [0.24, 0.24, 0.29, null], "600 K": [0.25, 0.26, 0.3, null], "900 K": [0.27, 0.27, 0.31, null]}, "seebeck_mass_in_electron_masses": {"300 K": [0.23, 0.23, 0.25, null], "600 K": [0.23, 0.24, 0.25, null], "900 K": [0.24, 0.24, 0.26, null]}, "highest_power_factor_over_relaxation_time_1e10_W_per_m_K2_s": {"300 K": 1.9, "600 K": 5.3, "900 K": 9.6}, "doping_at_that_power_factor_per_cm3": {"300 K": 9e+18, "600 K": 3e+19, "900 K": 6e+19}, "seebeck_coefficient_at_that_power_factor_microvolt_per_K": {"300 K": -134, "600 K": -133, "900 K": -132}, "gap_of_these_bands_eV": 1.53}, "structure": {"cell": {"a": 10.398, "b": 6.478, "c": 7.649, "beta": 132.82}, "sites": [["Mg", "2a", 0, 0, 0], ["Zn", "2a", 0.0854, 0, 0.6678], ["Zn", "2a", 0.5023, 0, 0.0019], ["Zn", "2a", 0.5832, 0, 0.6656], ["Zn", "4b", 0.2499, 0.2514, 0.4994], ["Zn", "4b", 0.3349, 0.2482, 0.167], ["O", "2a", 0.1894, 0, 0.9999], ["O", "2a", 0.2754, 0, 0.6672], ["O", "2a", 0.6926, 0, 0.0006], ["O", "2a", 0.775, 0, 0.6682], ["O", "4b", 0.0245, 0.2493, 0.166], ["O", "4b", 0.441, 0.2505, 0.5001]], "relaxed_in": "r²SCAN", "starting_structure": "an ordered model of a disordered alloy, made by putting other elements into a structure from the Materials Project or the Crystallography Open Database and relaxing it with the learned potential PET-OMat"}, "ground_state": {"method": "r²SCAN", "program": "dft", "energy_above_hull_meV_per_atom": 12, "magnetic_order": "none"}, "notes_on_the_results": {"notes": ["The bands have a gap of 1.53 eV, against a gap of 1.54 eV without spin–orbit coupling.", "Within 0.3 eV of their bottom, the conduction bands have minima at Γ (one valley).", "The undoped values hang on the gap, and the coefficient above all on the assumption that electrons and holes have the same relaxation time. At 900 K they hold only for a perfect crystal, since a real one's defects can outnumber so few carriers. At 900 K the coefficient can be tens of μV/K off, since the sums count no state over 18 kT from the Fermi level. At 300 and 600 K the gap is too wide for the sums to give them.", "A null Seebeck coefficient at one doping is where the Fermi level would lie over 0.5 eV beyond the gap, which wasn't calculated."], "on_the_method": {"known_error": "In our only tests with gaps over 1 eV in r²SCAN, on three oxides and TiCoSb, whose gaps reach 2.2 eV, it fell short of all 14 measured coefficients, typically by a third."}}, "run_times": {"this_property": ["r²SCAN+SOC single point with band energies, 3 runs (16 atoms, 45 k-points): from 25 s (bands at 42 k-points) to 34 s (bands at 74 k-points) on 16 vCPUs (AMD EPYC), summing to 90 s.", "BoltzTraP2, band interpolation and Boltzmann transport (16 atoms, 22 bands, 156 irreducible k-points): 11 s on 4 vCPUs (AMD EPYC).", "BoltzTraP2, band interpolation and search for valleys (16 atoms, 22 bands, 156 irreducible k-points): 4 s on 4 vCPUs (AMD EPYC).", "Together these used 25 vCPU-minutes."]}}